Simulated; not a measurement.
{"step": "Zr(cyclo[C(CH2)CHCHCHCH])(CH3O)(MeCp)(CH3)* → Zr(CH3O)(MeCp)(CH3)* + cyclo[C(CH2)CHCHCHCH]*", "abbreviations": {"MeCp": "methylcyclopentadienyl, C6H7"}, "face": "ZrSi₂(021)", "about": "Part of a network of reactions for the thermal atomic layer deposition of ZrSi2 on itself. The slab was cut from the crystal at rev-vdW-DF2's lattice (a = 3.698, b = 14.789, c = 3.674 Å), and is 8.9 Å thick, with its lowest 56% of atoms held and Si outermost. In rev-vdW-DF2 it had the lowest surface energy, by only 2.8%, of 36 endings of 9 low-index faces that aren't polar, each in its smallest cell, at chemical potentials midway between those of the film's equilibria with its two neighbouring solids. In rev-vdW-DF2's tests of this slab with Cl, CO and an adatom, a finer k-mesh than the energies' moved an energy of adsorption by up to 0.02 eV (1.3%), a wider cell (where the site was the same) by 0.03 eV (2.3%), and more held layers by 0.10 eV (7.1%), where the percentages are of those energies' mean size. By rev-vdW-DF2's static energies this ending would take up more Si even at the film's Si-poor limit, so a lone fragment here binds to a face that would probably be partly covered.", "method": "Plane-wave PAW DFT in our DFT code. rev-vdW-DF2 made the structures and vibrations, from starts that learned potentials proposed, and r²SCAN+rVV10, optB88-vdW and RPBE are single points on those structures. optB88-vdW is close kin to rev-vdW-DF2, so their agreement shows little, and RPBE has no dispersion, so it binds large fragments too weakly. A star marks what is adsorbed. Each fragment is alone in its cell on a clean face, where a film that grows is crowded and rough. Energies are electronic, with no zero-point energy unless they say so. The slab is Zr30Si60, with its lowest 50 atoms held, in a cell of 1.53 nm² by 30 Å, with a dipole correction. Its k-mesh is 2×2 shifted for structures and 2×2 shifted for energies, which are extrapolated from a Gaussian smearing of 0.2 eV. Each energy had a search for lower electronic states. rev-vdW-DF2's also tested for a magnet, and the other methods have spin only where it found one. Wavenumbers are with the slab held still, so by the reduced mass the stretch of a bond to one of its atoms is too low, by up to about half where that atom is much the lighter. Reactants and products are each at their lowest found, and apart, from runs that aren't among those timed here. Atoms count as bonded within 1.22 times the sum of their covalent radii plus 0.1 Å, and hollows of different stacking aren't told apart.", "search": "The learned potential PET-MAD began 32 scans, and refined the lowest, which it also tried at 24 other places. Another learned potential climbed from 32 copies of the lowest tops. DFT tried 4 of the lowest paths, and a lower one may exist. Moves between sites and conformers are taken to be faster than the step. One calculator jumped between all these structures, which is the likely cause of any warning on its trajectory's energy.", "known_errors": ["Against 15 barriers of small molecules on Ru, Rh, Ir and NiAl, derived from measurements (three are those of functionals that match molecular beams, one of them RPBE), the mean absolute error was 0.41 eV (46% of the mean size) in rev-vdW-DF2, 0.50 (55%) in r²SCAN+rVV10, 0.35 (39%) in optB88-vdW and 0.16 (18%) in RPBE. On average rev-vdW-DF2 put the 7 from the gas 0.56 eV (77%) too low, the 5 splittings on the surface 0.29 eV (31%) too low and the 3 recombinations 0.28 eV (22%) too high. In rev-vdW-DF2, 29 differences between them of over 0.2 eV (0.87 on average) were 58% off, and 86% had the right sign. So rev-vdW-DF2 missed our pass mark (0.2 eV and 25%, with differences under 50% off and 85% right in sign). RPBE met it. Trends between faces are barely tested. No measured case had a halogen, a precursor or a large ligand, or was on Mo or a silicide.", "In all 26 whole reactions that were checked against tabulated enthalpies (of metal halides, carbonyls and RuO₄), all four methods put the way from the gaseous precursor to the film too far uphill, by a mean 1.6 to 1.9 eV a molecule (47% to 57% of the mean size). Their spread doesn't show this error, and how it's shared among the steps is unknown.", "A random 162 steps were searched again on PET-MAD alone, about three times as hard and from another seed. In rev-vdW-DF2 its top was over 0.1 eV lower (about 14% of a typical barrier) in 24, and that much higher in 11. Only 10 of the lower ones were converged saddles that lead to the products, and those were at most 0.5 eV lower.", "As a test of the program alone, VASP made r²SCAN+rVV10 single points on the same structures for 1099 steps of smaller fragments without spin. Its barriers differed from our DFT code's by a mean 0.004 eV (0.6% of their mean size), and by at most 0.03."], "outcome": "The top is a saddle that was converged on DFT's forces, with a negative curvature along its mode. DFT relaxations from its two sides gave the structures before and after it. Those could stop at 0.05 eV/Å, so either may be a shelf and no true minimum.", "top_above_the_reactants_eV": {"r²SCAN+rVV10": 1.4, "optB88-vdW": 1.43, "RPBE": 1.66}, "reaction_energy_eV": {"rev-vdW-DF2": -1.09, "r²SCAN+rVV10": -1.16, "optB88-vdW": -0.89, "RPBE": 0.06, "range": "1.22 eV, 152% of their mean size (0.27 eV without RPBE)", "signs": "differ, but only by RPBE's"}, "rates": {"about": "By transition-state theory, at kT/h over the highest in free energy of the top and the two sides, with no tunnelling, diffusion or count of equivalent paths. Where two fragments meet, a constant is per site, and is to be multiplied by both coverages. The adsorbate's atoms vibrate harmonically on a rigid slab, with imaginary modes and those under 50 cm⁻¹ raised to that, which understates the entropy of what is loosely bound.", "°C": [200, 300, 400], "forward": {"rev-vdW-DF2_zero_point_change_to_the_top_eV": -0.07, "rev-vdW-DF2_prefactor_over_the_top_at_300_°C_per_s": "5.0e+12", "log10_rate_constant_per_s": {"rev-vdW-DF2": [-1.4, 1.1, 2.8], "r²SCAN+rVV10": [-1.5, 1.0, 2.8], "optB88-vdW": [-1.9, 0.7, 2.5], "RPBE": [-4.4, -1.3, 0.8], "range": [3.0, 2.4, 2.0], "range_without_RPBE": [0.5, 0.4, 0.3]}}, "backward": {"rev-vdW-DF2_zero_point_change_to_the_top_eV": -0.02, "rev-vdW-DF2_prefactor_over_the_top_at_300_°C_per_s": "8.4e+13", "log10_rate_constant_per_s": {"rev-vdW-DF2": [-12.4, -7.7, -4.5], "r²SCAN+rVV10": [-13.2, -8.4, -5.0], "optB88-vdW": [-10.7, -6.3, -3.3], "RPBE": [-3.1, -0.1, 2.0], "range": [10.1, 8.3, 7.0], "range_without_RPBE": [2.5, 2.1, 1.7]}}}, "in_rev-vdW-DF2": {"apart": {"Zr(cyclo[C(CH2)CHCHCHCH])(CH3O)(MeCp)(CH3)*": "C to 1 Si and 1 Zr; H to 1 Zr", "Zr(CH3O)(MeCp)(CH3)*": "Zr to 3 Si and 3 Zr; C to 1 Zr; H to 1 Zr; O to 1 Zr", "cyclo[C(CH2)CHCHCHCH]*": "C to 1 Si (×2)"}, "along_the_path": {"before": {"eV_against_the_top_on_the_structures_mesh": -0.65, "parting_Zr1–C2_Å": 2.64, "bonded": "C to 1 Si (×2)"}, "top": {"eV_against_the_top_on_the_structures_mesh": 0.0, "parting_Zr1–C2_Å": 2.64, "bonded": "C to 1 Si (×2)"}, "after": {"eV_against_the_top_on_the_structures_mesh": -2.37, "parting_Zr1–C2_Å": 6.19, "bonded": "Zr to 3 Si and 2 Zr; C to 1 Si (×2); C to 1 Zr; H to 1 Zr; O to 1 Zr"}}, "at_the_top": {"bonds_to_the_slab_Å": {"C2–Si(s)": [1.99], "C12–Si(s)": [2.05]}, "own_bonds_Å": {"Zr1–C2": 2.64, "Zr1–H3": 2.21, "C2–C5": 1.5, "C6–C8": 1.43, "C8–C10": 1.38, "C5–C12": 1.49, "C10–C12": 1.48, "Zr1–C14": 2.23, "Zr1–C22": 2.51, "C18–C22": 1.5, "Zr1–C23": 2.51, "C22–C23": 1.42, "Zr1–C25": 2.52, "C23–C25": 1.43, "Zr1–C27": 2.49, "C25–C27": 1.42, "Zr1–C29": 2.47, "C22–C29": 1.42, "C27–C29": 1.43, "Zr1–O35": 1.9, "C31–O35": 1.41}, "bader_charge_e": -0.64, "bader_charges_e": {"Zr1": 2.12, "C2": -0.6, "C5": -0.07, "C6": -0.06, "C8": -0.03, "C10": -0.08, "C12": -0.48, "C14": -0.47, "C18": 0.03, "C22": -0.11, "C23": -0.18, "C25": -0.16, "C27": -0.14, "C29": -0.17, "C31": 0.51, "O35": -1.13}, "work_function_eV": {"clean": 4.93, "with_it": 3.52}, "largest_move_of_a_slab_atom_Å": 0.28, "wavenumbers_cm-1": "34i 26 41 47 51 62 66 71 99 103 113 120 132 149 159 160 166 176 216 224 254 276 305 316 329 363 378 434 493 520 531 566 572 597 603 608 624 643 718 785 798 804 814 840 843 849 876 883 911 922 931 966 967 973 988 1016 1022 1024 1041 1057 1084 1103 1122 1128 1134 1147 1214 1221 1226 1259 1342 1363 1367 1368 1380 1382 1391 1399 1416 1418 1421 1426 1433 1449 1480 1500 2689 2785 2884 2896 2905 2924 2976 2977 2979 2987 3011 3020 3077 3107 3116 3117 3129 3133 3157", "structure_Å": "Zr1 0.00 0.00 3.40; C2 0.88 -1.26 1.25; H3 -0.16 -1.35 1.66; H4 1.41 -0.30 1.51; C5 1.68 -2.48 1.61; C6 1.21 -3.57 2.32; H7 0.18 -3.72 2.63; C8 2.29 -4.48 2.57; H9 2.19 -5.44 3.09; C10 3.44 -3.98 2.02; H11 4.43 -4.43 2.02; C12 3.11 -2.73 1.30; H13 3.82 -1.88 1.36; C14 1.64 -0.58 4.79; H15 1.72 -1.67 4.93; H16 1.63 -0.09 5.78; H17 2.55 -0.23 4.25; C18 -3.05 1.77 3.55; H19 -2.72 2.61 4.19; H20 -4.15 1.69 3.65; H21 -2.84 2.03 2.50; C22 -2.40 0.49 3.95; C23 -2.40 -0.72 3.20; H24 -2.85 -0.86 2.22; C25 -1.74 -1.73 3.97; H26 -1.61 -2.77 3.66; C27 -1.31 -1.15 5.18; H28 -0.77 -1.65 5.98; C29 -1.71 0.22 5.17; H30 -1.52 0.95 5.96; C31 0.15 3.26 3.25; H32 1.11 3.76 3.05; H33 -0.57 3.55 2.47; H34 -0.23 3.59 4.24; O35 0.33 1.86 3.25; Si(s) 0.34 -1.20 -0.66; Si(s) 3.03 -3.58 -0.56"}}, "notes": ["Whatever has over nine atoms other than H is in a wider cell than the rest. Each energy is taken against its own cell's clean slab."], "run_times": ["a search for a fragment's poses with the learned potential PET-MAD (125 atoms): 1,919 s on 16 vCPUs (AMD EPYC).", "a search for a step's saddles with the learned potential PET-MAD (125 atoms): 5,268 s on 16 vCPUs (Intel Xeon).", "rev-vdW-DF2 search for a saddle and its ends in our DFT code, with the learned potential PET-MAD choosing the steps, 2 runs (125 atoms): 593 to 5,295 s each on 16 vCPUs (AMD EPYC, Intel Xeon).", "rev-vdW-DF2 relaxation of a slab in our DFT code (90 atoms): 52 s on 16 vCPUs (AMD EPYC).", "rev-vdW-DF2 single point on a slab in our DFT code, with a search for lower electronic states, 3 runs (90 to 125 atoms): 37 to 476 s each on 16 vCPUs (AMD EPYC, Intel Xeon).", "r²SCAN+rVV10 single point on a slab in our DFT code, with a search for lower electronic states, 2 runs (90 to 125 atoms): 193 to 569 s each on 16 vCPUs (Intel Xeon).", "optB88-vdW single point on a slab in our DFT code, with a search for lower electronic states, 2 runs (90 to 125 atoms): 37 to 77 s each on 16 vCPUs (AMD EPYC, Intel Xeon).", "RPBE single point on a slab in our DFT code, with a search for lower electronic states, 2 runs (90 to 125 atoms): 43 to 56 s each on 16 vCPUs (Intel Xeon).", "searches for saddles and their ends with a learned potential, and not DFT (125 atoms): 17 s on one shared H100.", "rev-vdW-DF2 force constants of an adsorbate by finite differences in our DFT code, 6 runs (125 atoms): 745 to 1,953 s each on 16 vCPUs (AMD EPYC, Intel Xeon)."]}